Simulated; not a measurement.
{"formula": "LuScS2Br2", "space_group": "Pmm2", "property": "refractive index and optical absorption", "method": {"name": "r²SCAN+rVV10 by independent particles, moved to HSE06's gap, without excitons, local fields, phonons or spin–orbit coupling", "program": "dft", "known_error": "In our tests on 54 crystals with direct gaps over 1.2 eV, it missed the refractive index measured below the gap by 3% on average, while Abbe numbers were about a quarter too high, and absorption near the edge was often only half the measured."}, "notes": ["Local fields would lower the index and the absorption most for light polarised perpendicular to its layers. In our tests on four layered semiconductors, that index less the one within the layers was 0.2 to 0.6 too high, so a large birefringence may be half the real one, and a small one many times too small or of the wrong sign.", "The onsets share the error of HSE06's gap. In our tests on 150 semiconductors to which it gave 1 to 4 eV, HSE06 missed the measured gap by 0.3 eV on average, and was up to about 1 eV too narrow in ionic ones.", "The remaining notes are on the crystal's structure and ground state.", "The gap in r²SCAN+rVV10 is typically 20 to 30% too narrow, by our tests."], "caution": "Some of these results are doubtful; see the notes after them.", "structure": {"cell": {"a": 3.84, "b": 5.181, "c": 7.977}, "sites": [["Lu", "1a", 0, 0, 0], ["Sc", "1d", 0.5, 0.5, 0.2643], ["S", "1b", 0, 0.5, 0.0465], ["S", "1c", 0.5, 0, 0.2309], ["Br", "1b", 0, 0.5, 0.4954], ["Br", "1c", 0.5, 0, 0.7559]], "relaxed_in": "r²SCAN+rVV10", "starting_structure": "a calculated one from the Open Quantum Materials Database"}, "values": {"refractive_index_at_long_wavelengths": 2.2, "electronic_permittivity": 4.86, "refractive_index_at_589_nm": 2.31, "refractive_index_at_589_nm_by_polarisation": {"along a": 2.33, "along b": 2.4, "along c": 2.2}, "birefringence_at_long_wavelengths": 0.14, "birefringence_at_589_nm": 0.197, "abbe_number": 14, "onset_of_direct_absorption_at_1_per_μm_eV": 3.6, "onset_above_band_gap_eV": 0.39, "onset_of_direct_absorption_at_10_per_μm_eV": 3.87, "direct_absorption_at_589_nm_per_μm": 0, "efficiency_of_an_ideal_solar_cell_0.5_μm_thick_by_direct_absorption_percent": 1.1}, "ground_state": {"method": "r²SCAN+rVV10", "program": "dft", "energy_above_hull_meV_per_atom": 8, "magnetic_order": "none"}, "notes_on_the_results": {"notes": ["Every transition is moved up by 0.76 eV, which makes the least direct gap 3.30 eV, as in HSE06. The band gap in HSE06 is 3.21 eV, and without phonons nothing is absorbed between the two.", "The transition across r²SCAN+rVV10's least direct gap, at Γ, is weak: its Kane energy 2|p|²/m is 0.08 eV, as a mean over polarisations (0.25 along a, 0.00 along b and 0.00 along c). The first transition at that point whose mean Kane energy is 1 eV or more lies 0.32 eV higher.", "Some polarisation reaches 1 per μm at 3.51 eV, and at 3.73 eV all of them do, a spread of 0.22 eV. By axis, it is first reached at 3.51 eV along a, 3.60 eV along b and 3.73 eV along c.", "Up to 10 eV, the mean ε₂, smoothed by 0.1 eV, has peaks of 6.7 at 4.5 eV, 5.2 at 6.3 eV and 5.0 at 9.3 eV.", "Spin–orbit coupling, which is left out, narrows the band gap by 0.08 eV, and may move the onsets by as much."]}, "run_times": {"this_property": ["HSE06 single point with band energies (6 atoms, 64 k-points, bands at 1 k-point): 7 s on 16 vCPUs (AMD EPYC).", "r²SCAN+rVV10 single point with independent-particle optics (6 atoms, 108 k-points, 71 bands, k·p interpolation between the k-points): 53 s on 4 vCPUs (Intel Xeon).", "r²SCAN+rVV10 single point with independent-particle optics (6 atoms, 108 k-points, 1 k-point for the optics, 24 empty bands): 29 s on 4 vCPUs (Intel Xeon).", "Together these used 7.3 vCPU-minutes."]}}